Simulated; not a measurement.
{"formula": "Hf3CuBi", "space_group": "C2/m", "property": "electric field gradients and quadrupole couplings", "method": {"name": "r²SCAN", "program": "dft", "known_error": "In our tests on 74 crystals, 83 quadrupole couplings of various elements lay typically 10% from the measured ones, and within 25% four times in five, though small ones can be far off."}, "notes": ["The gradients are for atoms at rest. Vzz is the tensor's principal value of largest size. A coupling is the size of eQVzz/h, for the isotope's tabulated quadrupole moment Q (Stone, IAEA, INDC(NDS)-0833, 2021, and for Bi arXiv:2503.19488). A site's number counts its element's sites in the structure's order. The gradients are calculated with harder PAW data than usual, which can change the gradients at elements other than Bi by about a tenth.", "Spin–orbit coupling is left out, which can move the gradients at and beside Hf and Bi. In our tests it moved some heavy elements' by next to nothing, and Bi's in Bi₂Se₃ by over half."], "caution": "Some of these results are doubtful; see the notes after them.", "structure": {"cell": {"a": 14.7, "b": 3.707, "c": 7.737, "beta": 91}, "sites": [["Hf", "4i", 0.0401, 0, 0.2385], ["Hf", "4i", 0.252, 0, 0.79], ["Hf", "4i", 0.4003, 0, 0.4486], ["Cu", "4i", 0.2084, 0, 0.4335], ["Bi", "4i", 0.3923, 0, 0.0612]], "relaxed_in": "r²SCAN", "starting_structure": "a calculated one from the Alexandria database"}, "values": {"sites": {"Hf1": {"Vzz_1e21_V_per_m2": 6.44, "asymmetry": 0.18, "isotope": "177Hf", "quadrupole_coupling_size_MHz": 525, "highest_NQR_line_MHz": 112}, "Hf2": {"Vzz_1e21_V_per_m2": 11.1, "asymmetry": 0.9, "isotope": "177Hf", "quadrupole_coupling_size_MHz": 906, "highest_NQR_line_MHz": 177}, "Hf3": {"Vzz_1e21_V_per_m2": -15.1, "asymmetry": 0.89, "isotope": "177Hf", "quadrupole_coupling_size_MHz": 1230, "highest_NQR_line_MHz": 241}, "Cu": {"Vzz_1e21_V_per_m2": -3.33, "asymmetry": 0.2, "isotope": "63Cu", "quadrupole_coupling_size_MHz": 17.7, "highest_NQR_line_MHz": 8.91}, "Bi": {"Vzz_1e21_V_per_m2": -17.4, "asymmetry": 0.55, "Vzz_axis": "at 24° to its shortest bond (to Hf)", "isotope": "209Bi", "quadrupole_coupling_size_MHz": 178, "highest_NQR_line_MHz": 28.9}}}, "ground_state": {"method": "r²SCAN", "program": "dft", "energy_above_hull_meV_per_atom": 92, "magnetic_order": "none"}, "notes_on_the_results": {"notes": ["By Löwdin's projections, Bi's p orbital along the axis of Vzz holds 1.27 electrons, and the two across it 1.21 each on average. These counts move charge from anions to cations, so they compare only between sites with like neighbours, and to about 0.03 electron. In our tests an imbalance of under 0.2 electron followed the gradient poorly.", "At Hf1, Hf2, Hf3 and Cu, a coarser mesh of k-points may change the gradient by up to a quarter, or by 0.04 × 10²¹ V/m² where it is small.", "Where the asymmetry is near 1, Vzz's sign and axis say little."]}, "run_times": {"this_property": ["r²SCAN single point with electric field gradients, 2 runs (10 atoms, 800 eV cutoff): 67 s (1,080 k-points) and 6.6 min (2,160 k-points) on 16 vCPUs.", "r²SCAN single point (10 atoms, 540 k-points): 65 s on 16 vCPUs (Intel Xeon).", "Together these used 2.3 vCPU-hours."]}}